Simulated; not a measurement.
{"material": "amorphous Tb₀.₈Si₀.₂O₀.₉₇N₀.₄₂ on monolayer MoS₂", "family": "amorphous insulators on monolayer channels", "design": {"channel": "MoS2", "host": "Tb", "guest": "Si", "share": 0.2, "nitrogen": 0.3}, "what": "one cell of amorphous Tb₀.₈Si₀.₂O₀.₉₇N₀.₄₂", "formula": "Tb34N18O42Si9", "method": "Quenched from the melt with the learned potential PET-MAD, which also gave the vibrations, and relaxed with its cell in r²SCAN (our DFT code). The gap with vibrations is from one snapshot, so its difference from the gap at rest is noisy. A gap is at Γ. It passes over one filled level for every 20 anions, and up to as many empty ones that are spread over fewer than ten atoms. The optical permittivity is from r²SCAN in VASP.", "check_against_measurements": {"summary": "This method failed its check, against 20 barriers for holes by photoemission on MoS₂ and WS₂ of one or more layers. A change of insulator was 1.31 eV off (root mean square), where 0.5 was allowed and predicting no change gives 1.28. The values were 1.0 eV off, and the worst, one each of TiO₂ and ZnO, 2.5 eV. Three changes of channel on silica were 0.95 eV off, against 0.57. Six conduction edges by internal photoemission were from 0.4 eV too low to 1.4 eV too high. These figures are from before hydrogen was tethered to the anions in the melt. The channel's gap, which the barrier for electrons subtracts, is unchecked, as are the density, the permittivity and the bonds.", "properties": {}}, "known_limit": "Where our DFT code holds a lanthanide's 4f shell in the core, it uses pslibrary's PAW files with an added f projector. That projector was set by agreement with VASP, so a repeat in VASP isn't wholly independent.", "caveats": ["The learned potential treated Tb as Y. DFT has Tb with its 4f shell in the core, so the edges leave out any 4f levels.", "By our own rule, a cell is partly crystallised if its cations' strongest Bragg peak is over half a perfect crystal's. Glassy ones have 0.15 to 0.4 of it, and some lie between.", "The hybrid's gaps of these glasses can miss those of real films by about 2 eV either way. Silica's is 9.9 eV against a measured 8.9 (Afanas'ev and Stesmans, 2000)."], "quench_ps": 13.8, "partly_crystallised": false, "density_g_cm3": 7.348, "optical_permittivity_zz": 4.328, "gap_ev": {"r2scan": 2.887, "hse06": 3.659, "dielectric_dependent_pbe0": 4.243, "dielectric_dependent_pbe0_with_vibrations": 4.192}, "cations": {"Si": {"anions_around": 4.0, "median_bond_angstrom": 1.681}, "Tb": {"anions_around": 6.265, "median_bond_angstrom": 2.343}}, "largest_force_left_ev_angstrom": 0.135, "structure_from_learned_potential": {"lattice_angstrom": [[11.441, 0.0, 0.0], [0.0, 11.441, 0.0], [0.0, 0.0, 11.441]], "sites_fractional": [["N", 0.9453, 0.9238, 0.9198], ["N", 0.8562, 0.6722, 0.0397], ["O", 0.7, 0.4939, 0.3404], ["Tb", 0.9375, 0.0061, 0.3448], ["N", 0.5766, 0.3092, 0.5086], ["O", 0.0132, 0.6234, 0.7652], ["Si", 0.5152, 0.7973, 0.4734], ["O", 0.7251, 0.1315, 0.4479], ["O", 0.8561, 0.0774, 0.6606], ["Tb", 0.8747, 0.4842, 0.7219], ["O", 0.0524, 0.3005, 0.1628], ["N", 0.2631, 0.9402, 0.6136], ["Tb", 0.5491, 0.3497, 0.1305], ["Si", 0.2951, 0.8599, 0.732], ["O", 0.0957, 0.5326, 0.0847], ["Si", 0.9401, 0.2856, 0.253], ["O", 0.2768, 0.2274, 0.31], ["Si", 0.8352, 0.5097, 0.3782], ["O", 0.5912, 0.2129, 0.2728], ["Si", 0.5547, 0.8417, 0.2102], ["Tb", 0.7026, 0.9817, 0.5737], ["Tb", 0.7794, 0.3049, 0.9418], ["Tb", 0.3853, 0.7745, 0.9737], ["N", 0.8766, 0.1391, 0.974], ["N", 0.8481, 0.9769, 0.1607], ["Tb", 0.1329, 0.5244, 0.8979], ["O", 0.7339, 0.8706, 0.7485], ["N", 0.1655, 0.8012, 0.7827], ["Tb", 0.3803, 0.3367, 0.4329], ["O", 0.4337, 0.515, 0.4687], ["Tb", 0.3952, 0.6145, 0.3061], ["O", 0.8219, 0.8939, 0.4432], ["Tb", 0.2559, 0.3411, 0.1511], ["O", 0.953, 0.4083, 0.9109], ["Tb", 0.1474, 0.9473, 0.9225], ["N", 0.0788, 0.0465, 0.0907], ["N", 0.3773, 0.7473, 0.4558], ["Tb", 0.8694, 0.761, 0.8549], ["Si", 0.1537, 0.9429, 0.1762], ["O", 0.4019, 0.4276, 0.2461], ["Si", 0.6013, 0.1961, 0.4171], ["Tb", 0.6493, 0.6271, 0.0494], ["Tb", 0.2187, 0.2826, 0.7325], ["Tb", 0.8285, 0.7263, 0.5259], ["O", 0.5025, 0.497, 0.0235], ["Tb", 0.7594, 0.0471, 0.8292], ["N", 0.2311, 0.8581, 0.0758], ["O", 0.4565, 0.7446, 0.1646], ["Tb", 0.9112, 0.4935, 0.0941], ["Tb", 0.3388, 0.6035, 0.6078], ["Tb", 0.8601, 0.7803, 0.2063], ["Tb", 0.1417, 0.2029, 0.448], ["O", 0.2469, 0.4789, 0.7366], ["O", 0.5264, 0.8981, 0.5765], ["O", 0.0488, 0.229, 0.6211], ["O", 0.2493, 0.9834, 0.2796], ["O", 0.3467, 0.9407, 0.8465], ["N", 0.9005, 0.6433, 0.3588], ["O", 0.5685, 0.7325, 0.9176], ["O", 0.6721, 0.7676, 0.1866], ["N", 0.6268, 0.7064, 0.5183], ["N", 0.0588, 0.8524, 0.2544], ["N", 0.3942, 0.2176, 0.0898], ["O", 0.1392, 0.1212, 0.8258], ["O", 0.8242, 0.2674, 0.1738], ["O", 0.7661, 0.6311, 0.7259], ["Tb", 0.0462, 0.0222, 0.6662], ["N", 0.8577, 0.4695, 0.5247], ["Tb", 0.5807, 0.2824, 0.706], ["Tb", 0.0811, 0.5443, 0.4214], ["Tb", 0.6186, 0.5061, 0.5203], ["O", 0.7248, 0.4476, 0.0537], ["O", 0.3895, 0.7493, 0.7317], ["Tb", 0.4188, 0.0591, 0.6059], ["O", 0.7664, 0.3253, 0.7426], ["O", 0.1906, 0.4022, 0.4601], ["O", 0.9298, 0.4301, 0.2941], ["O", 0.3057, 0.2165, 0.5769], ["O", 0.5419, 0.9691, 0.1457], ["O", 0.5456, 0.8702, 0.3492], ["O", 0.5089, 0.5282, 0.7065], ["Tb", 0.0577, 0.2237, 0.9786], ["Tb", 0.4527, 0.134, 0.9259], ["O", 0.9693, 0.8132, 0.6493], ["N", 0.6284, 0.1893, 0.9759], ["Tb", 0.4043, 0.0941, 0.2434], ["N", 0.588, 0.0951, 0.7155], ["Tb", 0.7091, 0.1085, 0.139], ["O", 0.2079, 0.6293, 0.3079], ["Tb", 0.8644, 0.2454, 0.5505], ["Tb", 0.4056, 0.4746, 0.8673], ["Tb", 0.1413, 0.7009, 0.1476], ["Si", 0.0782, 0.7291, 0.6883], ["N", 0.9579, 0.2065, 0.3736], ["O", 0.4113, 0.2822, 0.8064], ["O", 0.1393, 0.6761, 0.5669], ["O", 0.4837, 0.1106, 0.4292], ["Si", 0.9328, 0.0136, 0.0419], ["O", 0.2914, 0.6148, 0.9584], ["O", 0.2045, 0.3499, 0.9398], ["Tb", 0.2089, 0.858, 0.4362], ["Tb", 0.5923, 0.734, 0.7271], ["O", 0.0791, 0.0136, 0.4779]]}, "structure_after_r2scan": {"lattice_angstrom": [[11.828, 0.138, -0.119], [0.138, 11.875, 0.054], [-0.119, 0.054, 10.589]], "sites_fractional": [["N", 0.9592, 0.9589, 0.8969], ["N", 0.9126, 0.7033, 0.0607], ["O", 0.7255, 0.5371, 0.2827], ["Tb", 0.9474, 0.017, 0.3576], ["N", 0.576, 0.3084, 0.4978], ["O", 0.0247, 0.6061, 0.768], ["Si", 0.5131, 0.7894, 0.461], ["O", 0.7183, 0.1367, 0.4111], ["O", 0.8164, 0.0926, 0.6544], ["Tb", 0.8536, 0.4977, 0.7482], ["O", 0.0338, 0.3122, 0.1443], ["N", 0.2627, 0.9085, 0.6128], ["Tb", 0.4932, 0.2988, 0.0803], ["Si", 0.2953, 0.8296, 0.7371], ["O", 0.1069, 0.5414, 0.0839], ["Si", 0.9358, 0.3092, 0.2504], ["O", 0.2743, 0.1955, 0.3292], ["Si", 0.8396, 0.5291, 0.3739], ["O", 0.5543, 0.2056, 0.2577], ["Si", 0.5524, 0.8267, 0.1935], ["Tb", 0.6794, 0.9881, 0.5563], ["Tb", 0.7555, 0.3295, 0.9588], ["Tb", 0.3803, 0.7698, 0.9896], ["N", 0.8704, 0.1574, 0.9821], ["N", 0.8518, 0.9881, 0.156], ["Tb", 0.1749, 0.5322, 0.8977], ["O", 0.7257, 0.8844, 0.763], ["N", 0.1816, 0.7675, 0.8126], ["Tb", 0.3711, 0.3289, 0.4262], ["O", 0.4308, 0.5043, 0.4295], ["Tb", 0.3625, 0.588, 0.2564], ["O", 0.8199, 0.9045, 0.4456], ["Tb", 0.2262, 0.2817, 0.1492], ["O", 0.9465, 0.4001, 0.9016], ["Tb", 0.1623, 0.9644, 0.9193], ["N", 0.0809, 0.0531, 0.0995], ["N", 0.3852, 0.7332, 0.4339], ["Tb", 0.8808, 0.7863, 0.8618], ["Si", 0.1491, 0.9446, 0.1886], ["O", 0.3607, 0.3938, 0.2111], ["Si", 0.5899, 0.1943, 0.4083], ["Tb", 0.665, 0.6093, 0.0767], ["Tb", 0.285, 0.283, 0.7919], ["Tb", 0.8284, 0.7382, 0.5402], ["O", 0.5787, 0.4521, 0.0273], ["Tb", 0.7477, 0.0597, 0.8449], ["N", 0.2231, 0.8567, 0.0857], ["O", 0.4815, 0.7111, 0.1707], ["Tb", 0.9328, 0.5088, 0.0781], ["Tb", 0.3528, 0.5945, 0.5904], ["Tb", 0.8562, 0.8007, 0.2267], ["Tb", 0.1269, 0.2176, 0.4838], ["O", 0.2959, 0.4738, 0.749], ["O", 0.5193, 0.8829, 0.5801], ["O", 0.9997, 0.2403, 0.6408], ["O", 0.247, 0.9727, 0.2984], ["O", 0.3531, 0.9203, 0.8468], ["N", 0.9131, 0.651, 0.3798], ["O", 0.555, 0.6827, 0.9223], ["O", 0.6783, 0.7908, 0.1582], ["N", 0.6317, 0.7098, 0.502], ["N", 0.0532, 0.8661, 0.2723], ["N", 0.3612, 0.156, 0.0623], ["O", 0.1486, 0.1321, 0.8142], ["O", 0.8135, 0.3171, 0.1719], ["O", 0.7806, 0.6661, 0.7312], ["Tb", 0.0027, 0.053, 0.6906], ["N", 0.8167, 0.4712, 0.5206], ["Tb", 0.5686, 0.2716, 0.7113], ["Tb", 0.0843, 0.549, 0.4236], ["Tb", 0.6161, 0.5117, 0.4896], ["O", 0.7764, 0.5199, 0.9478], ["O", 0.3932, 0.7261, 0.742], ["Tb", 0.401, 0.0376, 0.6145], ["O", 0.743, 0.3287, 0.7479], ["O", 0.1925, 0.3997, 0.457], ["O", 0.941, 0.4469, 0.299], ["O", 0.3221, 0.2172, 0.6003], ["O", 0.493, 0.9226, 0.099], ["O", 0.5395, 0.8781, 0.3348], ["O", 0.5316, 0.5416, 0.6772], ["Tb", 0.0332, 0.2428, 0.9351], ["Tb", 0.4803, 0.0556, 0.9416], ["O", 0.9814, 0.8036, 0.6682], ["N", 0.6286, 0.1729, 0.9953], ["Tb", 0.3979, 0.0612, 0.2517], ["N", 0.5584, 0.0864, 0.7363], ["Tb", 0.7386, 0.1408, 0.1698], ["O", 0.1926, 0.6444, 0.3092], ["Tb", 0.8325, 0.2642, 0.5463], ["Tb", 0.4621, 0.5193, 0.8706], ["Tb", 0.1021, 0.7189, 0.1353], ["Si", 0.0873, 0.7166, 0.7039], ["N", 0.9508, 0.2188, 0.3695], ["O", 0.453, 0.3251, 0.8612], ["O", 0.1519, 0.6702, 0.5745], ["O", 0.5038, 0.0908, 0.4468], ["Si", 0.9401, 0.0328, 0.0392], ["O", 0.3291, 0.5958, 0.0023], ["O", 0.1898, 0.3494, 0.9476], ["Tb", 0.2112, 0.8268, 0.4327], ["Tb", 0.6, 0.7392, 0.7252], ["O", 0.0728, 0.0401, 0.507]]}, "run_times": ["r²SCAN and HSE06 on the channel in our DFT code, 2 runs (3 to 12 atoms): 8 to 30 s each on 16 vCPUs (AMD EPYC, Intel Xeon).", "melt, quench and vibrations of the glass with PET-MAD, 6 runs (103 atoms): 1,959 to 2,384 s each on 4 vCPUs (AMD EPYC).", "r²SCAN relaxation of the glass in our DFT code, 6 runs (103 atoms): 159 to 910 s each on 16 vCPUs (AMD EPYC, Intel Xeon).", "levels of the glass in our DFT code, once with HSE06 and twice with dielectric-dependent PBE0, 6 runs (103 atoms): 219 to 368 s each on 16 vCPUs (AMD EPYC).", "melt and quench of the film with PET-MAD, 16 runs (131 atoms): 889 to 2,569 s each on 4 vCPUs (AMD EPYC, Intel Xeon).", "relaxation of the sheet on the film with PET-MAD and D3, 16 runs (167 atoms): 389 to 765 s each on 4 vCPUs (AMD EPYC).", "r²SCAN+rVV10 relaxation of the stack in our DFT code, 16 runs (167 atoms): 89 to 169 s each on 16 vCPUs (AMD EPYC, Intel Xeon)."]}